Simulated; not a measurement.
{"formula": "PdCu2Zn8", "space_group": "Imm2", "property": "electric field gradients and quadrupole couplings", "method": {"name": "r²SCAN", "program": "our DFT code", "known_error": "In our tests on 74 crystals, 83 quadrupole couplings of various elements lay typically 10% from the measured ones, and within 25% four times in five, though small ones can be far off."}, "notes": ["The gradients are for atoms at rest. Vzz is the tensor's principal value of largest size. A coupling is the size of eQVzz/h, for the isotope's tabulated quadrupole moment Q (Stone, IAEA, INDC(NDS)-0833, 2021). A site's number counts its element's sites in the structure's order.", "The gradient at Pd is what is left of large parts that cancel. In our repeats of gradients over 0.3 × 10²¹ V/m² that passed our other checks, our DFT code's and VASP's sizes differed by over a quarter at 3 of 36 sites of Pd and 12 of 55 of Pt."], "caution": "Some of these results are doubtful; see the notes after them.", "values": {"sites": {"Pd": {"Vzz_1e21_V_per_m2": -2.74, "asymmetry": 0.58, "isotope": "105Pd", "quadrupole_coupling_size_MHz": 43.8, "highest_NQR_line_MHz": 12.4}, "Cu": {"Vzz_1e21_V_per_m2": 1.43, "asymmetry": 0.82, "Vzz_axis": "towards a neighbouring Zn", "isotope": "63Cu", "quadrupole_coupling_size_MHz": 7.6, "highest_NQR_line_MHz": 4.2}, "Zn1": {"Vzz_1e21_V_per_m2": -1.3, "asymmetry": 0.14, "isotope": "67Zn", "quadrupole_coupling_size_MHz": 3.84, "highest_NQR_line_MHz": 1.15}, "Zn2": {"Vzz_1e21_V_per_m2": -4.22, "asymmetry": 0.12, "isotope": "67Zn", "quadrupole_coupling_size_MHz": 12.4, "highest_NQR_line_MHz": 3.72}, "Zn3": {"Vzz_1e21_V_per_m2": -1.93, "asymmetry": 0.21, "isotope": "67Zn", "quadrupole_coupling_size_MHz": 5.71, "highest_NQR_line_MHz": 1.7}, "Zn4": {"Vzz_1e21_V_per_m2": 2.86, "asymmetry": 0.71, "isotope": "67Zn", "quadrupole_coupling_size_MHz": 8.45, "highest_NQR_line_MHz": 2.34}, "Zn5": {"Vzz_1e21_V_per_m2": 4.06, "asymmetry": 0.08, "isotope": "67Zn", "quadrupole_coupling_size_MHz": 12.0, "highest_NQR_line_MHz": 3.59}}}, "structure": {"cell": {"a": 4.093, "b": 12.076, "c": 6.154}, "sites": [["Pd", "2a", 0, 0, 0], ["Cu", "4d", 0, 0.3509, 0.0544], ["Zn", "2a", 0, 0, 0.5699], ["Zn", "2b", 0, 0.5, 0.7878], ["Zn", "4d", 0, 0.166, 0.2808], ["Zn", "4d", 0, 0.1923, 0.7659], ["Zn", "4d", 0, 0.3643, 0.4762]], "relaxed_in": "r²SCAN", "starting_structure": "a calculated one from the Alexandria database"}, "ground_state": {"method": "r²SCAN", "program": "our DFT code", "energy_above_hull_meV_per_atom": 77, "magnetic_order": "none"}, "notes_on_the_results": {"notes": ["At Cu, a coarser mesh of k-points changes the gradient by 10%.", "By Löwdin's projections, Cu's d orbitals hold 9.83 electrons, and dxy + dx²−y² − (dxz + dyz)/2 − dz² is −0.03, with z along the axis of Vzz. These counts move charge from anions to cations, so they compare only between sites with like neighbours, and to about 0.03 electron. A positive imbalance makes Vzz more positive, but uneven p orbitals, which aren't counted, often outweigh it.", "At Pd, Zn1, Zn2, Zn3, Zn4 and Zn5, a coarser mesh of k-points may change the gradient by up to a quarter, or by 0.04 × 10²¹ V/m² where it is small.", "Where the asymmetry is near 1, Vzz's sign and axis say little.", "The remaining notes are on the crystal's structure and ground state.", "The crystal's relaxation began in space group C2 with 11 atoms in the primitive cell, and ended within 0.03 Å of the higher symmetry of space group Imm2."]}, "run_times": {"this_property": ["Our DFT code, r²SCAN single point with electric field gradients (11 atoms, 1,280 k-points): 24 s on 16 vCPUs (AMD EPYC).", "Our DFT code, r²SCAN single point with electric field gradients (11 atoms, 576 k-points): 45 s on 4 vCPUs (AMD EPYC).", "Our DFT code, r²SCAN single point (11 atoms, 576 k-points): 61 s on 4 vCPUs (AMD EPYC).", "Together these used 13 vCPU-minutes."]}}